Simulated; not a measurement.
{"formula": "Mg2Mn(PO4)2", "space_group": "P2_1/c", "property": "magnetic ground state among collinear orders", "method": {"name": "r²SCAN+U (U = 1.7 eV on Mn)", "program": "dft", "known_error": "On oxides and halides with a U in our tests, it told rightly whether a magnet has a net moment or is an antiferromagnet in 158 of 184, missed measured ordered moments by 0.3 μB on average, and gave an order to 10 of 11 that really have none."}, "notes": ["The moments are spins alone, and a site's is that within a sphere whose radius is about 0.4 of its atom's shortest bond.", "In our tests on oxides of divalent Mn or Ni, the gap in r²SCAN with a U was mostly too narrow, by up to 1.8 eV."], "caution": "Some of these results are doubtful; see the notes after them.", "structure": {"cell": {"a": 5.096, "b": 8.413, "c": 8.976, "beta": 121.08}, "sites": [["Mg", "4e", 0.0126, 0.1406, 0.6071], ["Mn", "2a", 0, 0, 0], ["P", "4e", 0.3298, 0.6986, 0.2974], ["O", "4e", 0.1705, 0.6372, 0.7379], ["O", "4e", 0.1783, 0.5791, 0.1449], ["O", "4e", 0.2714, 0.6524, 0.4435], ["O", "4e", 0.3277, 0.2067, 0.1371]], "relaxed_in": "r²SCAN+U (U = 1.7 eV on Mn)", "starting_structure": "a calculated one from the Materials Project"}, "values": {"magnetic_order": "antiferromagnetic", "kind_of_order_is_decided_in_this_method": true, "net_moment_μB_per_formula_unit": 0.0, "site_moments_μB": {"Mn": [4.26, -4.26]}, "list_of_orders": [{"order": "the ground state's order (spins opposed in none of the Mn–Mn pairs at 5.10 Å and all at 6.15 Å)", "energy_meV_per_magnetic_atom": -2.0}, {"order": "spins opposed in all of the Mn–Mn pairs at 5.10 Å and all at 6.15 Å", "energy_meV_per_magnetic_atom": -1.7}, {"order": "spins opposed in all of the Mn–Mn pairs at 5.10 Å and half at 6.15 Å", "energy_meV_per_magnetic_atom": -1.1}, {"order": "spins opposed in none of the Mn–Mn pairs at 5.10 Å and half at 6.15 Å", "energy_meV_per_magnetic_atom": -1.1}, {"order": "parallel spins", "energy_meV_per_magnetic_atom": 0}]}, "ground_state": {"method": "r²SCAN+U", "program": "dft", "energy_above_hull_meV_per_atom": 4}, "notes_on_the_results": {"notes": ["By their coarse meshes of k-points, the list's energies can be several meV off.", "Spins are parallel out to 5.10 Å, and opposed in all of the Mn–Mn pairs at 6.15 Å and in all at 6.34 Å. The spins form alternating (010) layers, 4.2 Å apart.", "This is the lowest state found from six collinear starts. The list's distances and energies, per Mn, are from rougher runs with fewer k-points, on the structure relaxed from parallel spins. With the full k-points, and relaxed only where that promised a gain, this state lies 2.0 meV per Mn below parallel spins. In rougher runs, whose k-points may differ, another magnetic order has nearly the lowest one's energy, and a gap in r²SCAN+U that is about 0.3 eV narrower. The list leaves out further states, from −0.5 up."]}}